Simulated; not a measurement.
{"formula": "KCO2N5", "space_group": "P2_1/c", "property": "spin–orbit splittings at the band edges", "method": {"name": "r²SCAN with spin–orbit coupling", "program": "dft", "known_error": "In our tests on 11 semiconductors with no atom heavier than tellurium, r²SCAN's split-off energies were typically 5% under the measured ones (in Carrier and Wei, arXiv:cond-mat/0403409), while its gaps are usually too narrow, and its spin splittings have had only one test against measurement (Sakano et al., arXiv:1205.3005)."}, "notes": ["The bands, and so the gap, were made self-consistent with spin–orbit coupling, with no atom moved.", "The crystal has an inversion, which with time reversal keeps every level twofold, so no band's spins are split.", "Coordinates of k are in the reciprocal axes of the conventional cell.", "The remaining notes are on the crystal's structure and ground state.", "The gap in r²SCAN is typically 20 to 30% too narrow, by our tests."], "structure": {"cell": {"a": 4.799, "b": 13.284, "c": 7.979, "beta": 96.53}, "sites": [["K", "4e", 0.159, 0.1351, 0.258], ["C", "4e", 0.4502, 0.6208, 0.7862], ["O", "4e", 0.2216, 0.1338, 0.8972], ["O", "4e", 0.3549, 0.5155, 0.3287], ["N", "4e", 0.1412, 0.6355, 0.948], ["N", "4e", 0.237, 0.7272, 0.9149], ["N", "4e", 0.2749, 0.5668, 0.8679], ["N", "4e", 0.3633, 0.0771, 0.8201], ["N", "4e", 0.4332, 0.7194, 0.8122]], "relaxed_in": "r²SCAN", "starting_structure": "a measured one from the Crystallography Open Database"}, "values": {"r²SCAN_gap_without_the_coupling_eV": 3.08, "r²SCAN_gap_with_the_coupling_eV": 3.08, "valence_top_at": "near k = (0.29, 0, 0.37)", "conduction_bottom_at": "near k = (0.5, 0, −0.46)", "valence_spin_splitting_meV": 0, "valence_spin_splitting_coefficient_α_eV_Å": 0, "conduction_spin_splitting_meV": 0, "conduction_spin_splitting_coefficient_α_eV_Å": 0}, "ground_state": {"method": "r²SCAN", "program": "dft", "energy_above_hull_meV_per_atom": 636, "magnetic_order": "none"}, "notes_on_the_results": {"notes": ["Without the coupling, neither edge is a threefold level that lies clear of the other bands, so no split-off energy is given."]}, "run_times": {"this_property": ["r²SCAN+SOC single point with band energies (36 atoms, 20 k-points, with a search for the band edges over many further k-points): 34 s on 16 vCPUs (AMD EPYC)."]}}